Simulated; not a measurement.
{"formula": "ScAlCO", "space_group": "P6_3mc", "property": "point defect", "of": {"defect": "O vacancy"}, "method": {"name": "HSE06 supercell at one k-point, with the atoms held where r²SCAN left them after a search in PBEsol, and corrected for its size", "program": "VASP 6.6.1, with our DFT code for the band gap and the permittivities, and pydefect 0.10.1 for the correction", "known_error": "Seven anion vacancies' levels were 0.5 eV from measured ones on average."}, "notes": ["Charges from +2 to −2 were calculated, in a supercell of 72 atoms whose images lie 9.7 Å apart. There, at one mean-value k-point, away from Γ, VASP relaxed ten defect structures with PBEsol, and then, with r²SCAN, the best at each charge that the defect held. A relaxation stops, often at its first step in the second functional, once it is predicted to gain under 4 meV more in the first or 8 meV in the second, and that gain is counted. One that runs out of steps may have up to 50 meV left. The size correction (after Kumagai and Oba) uses a static permittivity of 13 to 22 by axis.", "The remaining notes are on the crystal's structure and ground state.", "The gap in r²SCAN is typically 20 to 30% too narrow, by our tests."], "caution": "Some of these results are doubtful; see the notes after them.", "structure": {"cell": {"a": 3.245, "c": 10.177}, "sites": [["Sc", "2b", "1/3", "2/3", 0], ["Al", "2a", 0, 0, 0.2167], ["C", "2b", "1/3", "2/3", 0.6381], ["O", "2a", 0, 0, 0.3932]], "relaxed_in": "r²SCAN", "starting_structure": "a calculated one from the Materials Project"}, "values": {"host_band_gap_eV": 2.17, "stable_charges": [2, 1, 0], "transition_levels": [{"charges": "+2/+1", "above_valence_band_eV": 0.25, "below_conduction_band_eV": 1.93}, {"charges": "+1/0", "above_valence_band_eV": 0.73, "below_conduction_band_eV": 1.44}]}, "ground_state": {"method": "r²SCAN", "program": "our DFT code", "energy_above_hull_meV_per_atom": 0, "magnetic_order": "none"}, "notes_on_the_results": {"notes": ["VASP then ran HSE06 on four of the defect's structures and on the perfect cell, with the atoms held. Those are the states that were stable in r²SCAN or might become so, and the hybrid hasn't tested any other charge. The valence-band top is the perfect cell's highest level, moved by r²SCAN's step from its k-point to the true top, and the gap of 2.2 eV is HSE06's by our DFT code.", "As the Fermi level rises through the gap, the defect's charge goes from +2 to +1, then 0. (+2/+1) lies 0.25 eV above the valence-band top and 1.93 eV below the conduction-band bottom. (+1/0) lies 0.73 eV above the valence-band top and 1.44 eV below the conduction-band bottom. No negative state was found to be stable in the gap (though the crossing (0/−1) lies only 0.06 eV inside the conduction band).", "Counting from the valence-band top, the study from r²SCAN's energies, in the same gap, has (+2/+1) at 0.23 eV; (+1/0) at 0.75 eV. Not all of that study's levels are settled.", "At a charge of +2, its nearest Al (at first 1.80 Å away) moves about 0.2 Å outwards, and its 3 nearest Sc (at first 2.17 Å away) move about 0.15 Å outwards. At a charge of +1, with one unpaired electron and 67% of the atoms' spin on one Al, three Sc and three C, its nearest Al (at first 1.80 Å away) moves about 0.05 Å outwards, and its 3 nearest Sc (at first 2.17 Å away) move about 0.1 Å outwards. At a charge of 0, its nearest Al (at first 1.80 Å away) moves about 0.15 Å inwards, and its 3 nearest Sc (at first 2.17 Å away) move about 0.05 Å outwards.", "That near the valence-band top, and at so high a charge, (+2/+1) may not lie in the gap at all, given the error of the correction for the cell's size."]}, "run_times": {"this_property": ["Our DFT code, r²SCAN single point (8 atoms, 147 k-points): 4 s on 4 vCPUs (Intel Xeon 6975P-C).", "Our DFT code, HSE06 single point with band energies (8 atoms, 147 k-points, bands at 2 k-points): 23 s on 16 vCPUs (AMD EPYC).", "Our DFT code, r²SCAN single point with band energies (8 atoms, 243 k-points, bands at 4 k-points): 5 s on 4 vCPUs (AMD EPYC).", "Our DFT code, r²SCAN DFPT Γ-point phonons, permittivity and Born charges with their ground state (8 atoms, 243 k-points, 576-point k-mesh for the density and further k-points of its own for the field's response): 21 s on 16 vCPUs (AMD EPYC).", "pydefect, finite-size charge corrections, 14 runs: 2 to 4 s each on 4 vCPUs (AMD EPYC), summing to 37 s.", "Its runs, timed or not, include those on the perfect crystal, and the semilocal search for the defect's structures."]}}